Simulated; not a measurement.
{"formula": "SrZn2N2", "space_group": "P-3m1", "property": "orbital make-up of the electronic states", "method": {"name": "r²SCAN, with Löwdin's projections of the states", "program": "our DFT code", "known_error": "In our tests on 61 crystals, our DFT code and VASP agreed within 0.05 eV on a centre and 1 point on a share nine times in ten, but another choice of orbitals often changes a share by 10 to 60% of itself, and typically moves a centre by 0.1 eV, or by 0.3 for an early metal's d and 0.7 for a metal's p."}, "notes": ["Our DFT code projects the states on free atoms' orbitals, made orthogonal by Löwdin's method, and our own script averages over energy, so counts and shares are approximate.", "A shell's centre is the mean energy of the middle 80% of its filled states, over all its element's atoms, and its marks are the means around their 10% and 90% points. Its count includes its share of the bonds, so a formally empty shell has one too.", "What a shell has below the lowest energy that is counted, as in the 2s bands of N, O and F, is left out, so its count can be short.", "In our tests against measurement (in arXiv:1505.05245 and arXiv:2007.11150), r²SCAN put the d states of Zn and Cd 1.6 to 3.2 eV too high.", "Energies are from the valence-band top, and states are counted down to −12 eV, or −17 for Zn 3d. A shell may have gaps between its marks, so its centre is a mean and needn't be a level. Weight in a distant band can pull a mark far out, and the centre too.", "The shares of the highest filled and the lowest empty state are means over any states that are degenerate with them. Those within 0.3 eV can differ, since a flatter band nearby can outweigh that state.", "The empty d shell of Sr is projected on for the shares, and not for the counts.", "The d shell of Sr is wide enough to take in part of the neighbours' states, so its weight in the filled states can be too high."], "caution": "Some of these results are doubtful; see the notes after them.", "structure": {"cell": {"a": 3.528, "c": 6.224}, "sites": [["Sr", "1a", 0, 0, 0], ["Zn", "2d", "1/3", "2/3", 0.3714], ["N", "2d", "1/3", "2/3", 0.7232]], "relaxed_in": "r²SCAN", "starting_structure": "a calculated one from the Materials Project"}, "values": {"filled_shells": {"Zn 3d": {"electrons_per_atom": 10.0, "centre_eV": -6.36, "lower_mark_eV": -6.9, "upper_mark_eV": -5.2}, "N 2p": {"electrons_per_atom": 4.8, "centre_eV": -2.41, "lower_mark_eV": -5.7, "upper_mark_eV": -0.8}}, "shares_within_0.3_eV_of_the_valence_band_top_percent": {"N 2p": 85, "Zn 3d": 9, "Sr 4d": 2, "the rest": 3}, "shares_within_0.3_eV_of_the_conduction_band_bottom_percent": {"N 2p": 13, "Sr 4d": 3, "Zn 3d": 1, "the rest": 83}, "shares_of_the_highest_filled_state_percent": {"N 2p": 88, "Zn 3d": 10, "the rest": 3}, "shares_of_the_lowest_empty_state_percent": {"Sr 4d": 3, "N 2p": 3, "the rest": 94}}, "ground_state": {"method": "r²SCAN", "program": "our DFT code", "energy_above_hull_meV_per_atom": 0, "magnetic_order": "none"}, "notes_on_the_results": {"notes": ["At the conduction-band bottom the band is so light that few k-points lie near it, so the shares within 0.3 eV of it may be off by 10 points.", "The rest of the states lies in shells that aren't named, such as most elements' outer s, or in no orbital, as between the atoms. At the conduction-band bottom it is so large that the named shells are a poor description. Most metals' empty p shells aren't projected on, so their neighbours' counts and shares take in part of that weight.", "The remaining notes are on the crystal's structure and ground state.", "Learned potentials relaxed some other structures of this formula and put them higher, and DFT didn't calculate them, so one may still be lower.", "At its size, the gap in r²SCAN is typically 20 to 40% too narrow, by our tests, and can be under half the real one."]}, "run_times": {"this_property": ["Our DFT code, r²SCAN single point with density of states, 2 runs (5 atoms, 500 k-points, 2,916-point k-mesh for the density of states): 15 to 16 s each on 4 vCPUs (AMD EPYC).", "Of these, the runs added for the analysis of the shells (methods run: r²SCAN) used 60 vCPU-seconds.", "Of these, the runs added for the analysis of the band edges (methods run: r²SCAN) used 64 vCPU-seconds.", "A calculation may also rest on runs that weren't added for it."]}}